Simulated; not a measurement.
{"property": "binding energies and charge levels of a defect pair", "host": "wurtzite ZnO", "formula": "ZnO", "space_group": "P6_3mc", "defect": "Sn on a site of Zn next to an interstitial H", "symbol": "Sn_Zn–H_i", "method": "The defects' values and the gaps are calculated by DFT, and not measured. The main ones are the hybrid HSE06's, with PBE0's and r²SCAN's beside them where those were obtained. The program is the DFT code, a plane-wave PAW code, at 420 eV, with one mean-value k-point in each supercell. In every functional the cell is held at r²SCAN's lattice, and the host's sites and the distances between them are r²SCAN's. At each charge r²SCAN relaxed many starts in the small cell (sites, bonds made or broken, spins and random moves), and the best of those in the main cell. HSE06 then relaxed the best few at the charges that might be stable, with further starts where a carrier might settle on one atom. PBE0, whose gap is wider, relaxed HSE06's lowest states again. Charged cells have Kumagai and Oba's correction (Phys. Rev. B 89, 195205), by our own code, with the static permittivity. Band edges are the perfect crystal's in the same functional, a hybrid's from a coarse mesh plus r²SCAN's change to a fine one, and they aren't shifted to the measured gap. As a check of the size, r²SCAN's lowest structures were relaxed again in the large cell. There is no spin–orbit coupling, dispersion term or vibrational energy. Each run's spin is collinear and fixed. Open shells with no net spin were tried only on dangling bonds in a covalent crystal, or where some moments had turned over by themselves. Holes on separate anions were mostly tried only with parallel spins, so their net spin is undecided.", "known_error": "Against 60 measured levels of pairs, most of them in Si and none a deep one in an oxide, this method's HSE06 missed by 0.09 eV on average and by at most 0.42, so close levels or spins may be in the wrong order, and 14 of the 60 came out metastable or at or beyond a band's edge. Against 18 measured binding energies HSE06 missed by 0.21 eV on average and by at most 0.74, nearly always binding too strongly. Other functionals' values weren't checked against measurements. Levels in wide-gap oxides and nitrides are probably less sure, since they move with the share of exact exchange. The large cell moved about 95% of r²SCAN's levels and bindings by 0.09 eV or less, though it tends to move a layered host's further. Searching 61 defects again, with three times the random moves, found a lower state in HSE06 for 5 of them, by 0.2 to 0.5 eV, and at 7 of 183 stable charges.", "definitions": "The two parts are nearest neighbours of their kinds of site, and an interstitial lies beside its partner or on an atom beside it. A binding energy is the separate parts' energy less the pair's, so it's positive where they attract. At a fixed charge the parts share it in the cheapest way that their counted states allow, which may leave a hole (h⁺) or an electron (e⁻) to the crystal. At a given Fermi level each has its own stable charge, and electrons come and go at that level. A neutral defect is the lowest of its neutral state and its charged ones with their carriers given to the crystal, at the band's edge or self-trapped. Each charge has the lowest sites, shape and spin that were found for it, so a level may join states on unlike sites. Levels are thermodynamic. Stable charges, structures and unlabelled values are HSE06's. A level at or just beyond an edge is of a localised state, and may lie inside the real gap, above all where HSE06's is too narrow. Another functional's values are for the same charges, from its own valence band, and may lie outside its own gap. They're left out where no such state was obtained in it, or its lowest isn't counted. A state isn't counted if a carrier has over 30% of its weight spread on the far half of the atoms, so shallow, hydrogen-like levels are missing, and such a donor or acceptor shows as charged across the gap. Nor is one in which the host breaks down at an extreme charge, by joining its anions with more holes than the parts bring or by further atoms leaving their sites, though most that have a milder charge's shape do count, as do most pairs with v_O at +2. Such states weren't searched in full. A state's energy is its cell's less the perfect cell's, with its electrons exchanged at the valence band's top and no reservoir for its atoms. Its nearest atoms are in Å from its middle. An atom's moment is the spin in its share of the cell, which can be a neighbour's dangling bond's. A small v is a vacancy.", "notes_with_values_in_HSE06_unless_they_name_another_method": ["Some of these results are doubtful; see the notes after them."], "band_gap_eV": {"HSE06": 2.53, "PBE0": 3.21, "r2SCAN": 1.24}, "binding_energies": {"at_fixed_charge": [{"reaction": "Sn_Zn(+2) + H_i(+1) → Sn_Zn–H_i(+3)", "binding_eV": {"HSE06": -1.01, "PBE0": -1.01, "r2SCAN": -0.95, "r2SCAN_in_the_large_cell": -1.01}}, {"reaction": "Sn_Zn(+1) + H_i(+1) + e⁻ → Sn_Zn–H_i(+1)", "binding_eV": {"HSE06": 0.91}}], "by_fermi_level_in_HSE06": [{"fermi_level": "the valence band's top", "reaction": "Sn_Zn(+2) + H_i(+1) → Sn_Zn–H_i(+3)", "binding_eV": {"HSE06": -1.01}}, {"fermi_level": "mid-gap", "reaction": "Sn_Zn(+2) + H_i(+1) → Sn_Zn–H_i(+3)", "binding_eV": {"HSE06": -1.01}}, {"fermi_level": "the conduction band's bottom", "reaction": "Sn_Zn(+1) + H_i(+1) + e⁻ → Sn_Zn–H_i(+1)", "binding_eV": {"HSE06": 0.91}}], "between_neutral_defects_in_HSE06": {"binding_eV": {"HSE06": 0.91}, "with_their_carriers_in_the_crystal": ["Sn_Zn–H_i(+1)", "Sn_Zn(+1)", "H_i(+1)"]}}, "stable_charges_in_HSE06": [3, 1], "charge_transition_levels": [{"transition": "(+3/+1)", "above_valence_band_eV": {"HSE06": 1.46, "PBE0": 1.83, "r2SCAN": 0.54, "r2SCAN_in_the_large_cell": 0.5}, "below_conduction_band_in_HSE06_eV": 1.07}], "levels_of_metastable_charges_between": [{"transition": "(+3/+2)", "above_valence_band_eV": {"HSE06": 2.02, "r2SCAN": 1.03}, "below_conduction_band_in_HSE06_eV": 0.51}, {"transition": "(+2/+1)", "above_valence_band_eV": {"HSE06": 0.91, "r2SCAN": 0.05}, "below_conduction_band_in_HSE06_eV": 1.62}], "parts_alone": {"Sn_Zn": {"stable_charges_in_HSE06": [2, 1], "charge_transition_levels": [{"transition": "(+2/+1)", "above_valence_band_eV": {"HSE06": 2.31, "PBE0": 2.7, "r2SCAN": 1.24, "r2SCAN_in_the_large_cell": 1.18}, "below_conduction_band_in_HSE06_eV": 0.22}], "levels_at_or_just_beyond_an_edge_in_HSE06": [{"transition": "(+1/0)", "above_valence_band_eV": {"HSE06": 2.59, "PBE0": 2.96, "r2SCAN": 1.53, "r2SCAN_in_the_large_cell": 1.42}, "below_conduction_band_in_HSE06_eV": -0.06, "below_conduction_band_in_PBE0_eV": 0.25}]}, "H_i": {"stable_charges_in_HSE06": [1], "charge_transition_levels": []}}, "states": [{"method": "HSE06", "charge": 3, "stable_for_fermi_levels_eV": [0.0, 1.46], "net_spin_μB": 0, "structure": "One Sn lies 0.32 Å from a 4-fold site of Zn, with 5 O at 1.97 to 2.15 Å and 1 H at 2.55 Å. One H lies between the sites, with 1 O at 0.97 Å. Those two atoms are 2.55 Å apart. Of the host's other atoms, these have drawn together: Zn–O from 3.23 to 2.16 Å. Of the host's other atoms, these have drawn apart: O–Zn from 1.98 to 3.05 Å and Zn–O from 1.98 to 3.34 Å.", "energy_eV": {"HSE06": -2728.559}, "of_which_Kumagai_Oba_correction_eV": 1.846, "nearest_atoms": ["Sn -1.00 -0.61 0.51", "H 1.00 0.61 -0.51", "O 0.76 0.43 0.41", "O -2.68 0.39 0.26", "O -0.98 -2.56 0.25", "O -0.96 -0.58 2.54", "O -0.95 -0.57 -1.64", "Zn 0.52 0.27 -2.62", "Zn 0.64 2.50 1.00", "Zn 2.49 -0.72 0.96", "O 0.61 2.19 -2.42", "O 2.22 -0.61 -2.43", "Zn -1.06 -0.64 -4.98"], "next_state_found": {"method": "HSE06", "higher_by_eV": {"HSE06": 0.37}, "net_spin_μB": 0, "structure": "One Sn lies on a 4-fold site of Zn, with 4 O at 1.94 to 2.02 Å. One H lies between the sites, with 1 O at 0.97 Å. Those two atoms are 2.56 Å apart. Of the host's other atoms, these have drawn together: O–Zn from 3.23 to 2.20 Å. Of the host's other atoms, these have drawn apart: Zn–O from 1.98 to 2.99 Å."}}, {"method": "HSE06", "charge": 2, "stable_for_fermi_levels_eV": null, "net_spin_μB": 1, "structure": "One Sn lies on a 4-fold site of Zn, with 4 O at 2.00 to 2.53 Å. One H lies between the sites, with 1 O at 0.98 Å. Those two atoms are 3.51 Å apart. Its largest moments, in μB, are 0.39 on Sn, 0.12 on O, 0.11 on O and 0.11 on O.", "energy_eV": {"HSE06": -2726.541}, "of_which_Kumagai_Oba_correction_eV": 0.966}, {"method": "HSE06", "charge": 1, "stable_for_fermi_levels_eV": [1.46, 2.53], "net_spin_μB": 0, "structure": "One Sn lies on a 4-fold site of Zn, with 3 O at 2.08 to 2.09 Å. One H lies between the sites, with 1 O at 0.97 Å. Those two atoms are 3.72 Å apart.", "energy_eV": {"HSE06": -2725.635}, "of_which_Kumagai_Oba_correction_eV": 0.305, "nearest_atoms": ["Sn 0.00 1.76 0.61", "H 0.00 -1.76 -0.61", "O 0.00 -0.83 -0.34", "O 1.65 -2.87 -0.01", "O -1.61 2.94 0.04", "O 1.61 2.94 0.03", "O -1.66 -2.86 -0.01", "O 0.00 2.02 2.68", "Zn 1.75 -1.00 0.67", "Zn -1.75 -1.00 0.67", "Zn 0.00 -3.76 0.65", "Zn 0.00 0.01 -2.20", "Zn 1.66 -2.79 -2.01", "Zn -1.67 -2.78 -2.01", "O 0.00 -3.67 -2.59"], "next_state_found": {"method": "HSE06", "higher_by_eV": {"HSE06": 0.53}, "net_spin_μB": 0, "structure": "One Sn lies on a 4-fold site of Zn, with 1 H at 1.99 Å and 3 O at 2.05 Å. One H lies on a 4-fold site of O, with 1 O at 0.98 Å. Those two atoms are 1.99 Å apart."}}], "search": {"charges_tried": [-1, 0, 1, 2, 3], "r2SCAN_relaxations_in_the_small_cell": 339, "r2SCAN_relaxations_in_the_main_cell": 31, "HSE06_relaxations": 12}, "host_crystal": {"lattice": "relaxed in r²SCAN", "primitive_cell_Å": ["3.2351 0.0000 0.0000", "-1.6176 2.8017 0.0000", "0.0000 0.0000 5.2112"], "atoms_Å": ["Zn 0.0000 1.8678 5.2096", "Zn 1.6176 0.9339 2.6040", "O 0.0000 1.8678 1.9767", "O 1.6176 0.9339 4.5823"], "static_permittivity_in_r2SCAN_xx_yy_zz": [8.8, 8.8, 9.7], "supercells": {"small": {"atoms": 72, "nearest_image_Å": 10}, "main": {"atoms": 140, "nearest_image_Å": 12.4, "matrix": [[2, 4, -1], [1, -3, -1], [-4, -3, -1]], "k_point": [0.23, -0.23, 0.25]}, "large": {"atoms": 280, "nearest_image_Å": 16}}}, "notes_on_the_results": {"notes_with_values_in_HSE06_unless_they_name_another_method": ["Sn_Zn–H_i(+3) was, in r²SCAN, 0.23 eV lower with its parts further apart, which isn't counted."]}, "run_times": ["search of many r²SCAN relaxations, four at a time, in the small cell, 9 runs (72 to 73 atoms): 729 to 1,532 s each on 16 vCPUs (AMD EPYC, Intel Xeon).", "r²SCAN relaxation, in the main cell, 32 runs: 40 to 243 s each on 8 vCPUs (AMD EPYC, Intel Xeon).", "HSE06 band edges, in the primitive cell (4 atoms): 8 s on 32 vCPUs (AMD EPYC).", "r²SCAN band edges, in the primitive cell, 2 runs (4 atoms): 5 to 10 s each on 32 vCPUs (AMD EPYC).", "HSE06 relaxation, in the main cell, 13 runs: 5 to 12 s each on one H100.", "r²SCAN relaxation, in the large cell: 57 s on 32 vCPUs (AMD EPYC).", "r²SCAN relaxation, in the large cell, 2 runs: 6 s each on one H100.", "PBE0 relaxation, in the main cell, 3 runs: 5 to 6 s each on one H100.", "PBE0 band edges, in the primitive cell (4 atoms): 7 s on 32 vCPUs (AMD EPYC)."]}